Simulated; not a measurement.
{"property": "core-level binding energies and their shifts (XPS)", "surface": "hydroxylated α-Al₂O₃(0001), with 15.3 bridging OH per nm²", "species": "SiPh(OMe)3 (trimethoxy(phenyl)silane), adsorbed whole. No atom of it is within bonding distance of the surface. It accepts 3 hydrogen bonds.", "structure_from": "r²SCAN+rVV10 in our DFT code relaxed it, after a search with a learned potential. It's the lowest structure found in which the adsorbate stays whole, and its reactions, which may lead lower, weren't searched for. In that functional it lies at -1.14 eV from the clean slab and the free adsorbate.", "series": ["Core levels after adsorption of SiPh(OMe)3 on hydroxylated crystalline oxides, changing the oxide", "Core levels after adsorption of SiPh(OMe)3 on the metals, nitrides and oxides that meet in selective deposition, changing the surface"], "slab": "The slab was cut from the bulk crystal, with 4 Al–O₃–Al layers, of which the lowest is held. Each outer Al was replaced by three H. Its back is bare and relaxed. Here its cell has 49 Al, 87 O, 35 H, Si and 9 C in all, on 1.37 nm², which makes 0.73 of the added species per nm².", "definition": "A binding energy is the energy that takes one electron out of that atom's core shell, with the other electrons relaxed and the nuclei held, as in the main line of an X-ray photoelectron spectrum (XPS). It counts from the clean face's vacuum level, with the substrate's own lines held where they are on the clean face, as spectra are aligned in practice. A measured spectrum counts from the sample's Fermi level, and so lies several eV lower, so it's the distances between the lines here, the substrate's included, that compare with one. A shift is this line less the other, so that a positive one is a higher binding energy. Its initial-state part is the change in the depth of the shell's Kohn–Sham level without a hole, and its final-state part is the rest, which is negative where the hole is better screened. Satellites, multiplets and vibrations are left out.", "method": "Plane-wave PAW DFT in VASP 6.6.1, in r²SCAN, HSE06 and PBEsol, all on that one structure, with a cutoff of 450 eV, real-space projectors, Gaussian smearing of 0.05 eV, the Γ point, and the Coulomb kernel cut off across the vacuum. The PAW files are Al_GW, O, H, Si_GW and C. Each energy is the difference of two self-consistent total energies, with and without the hole (ΔSCF). The hole is spherical and has no spin, and the rest of the core is frozen. The runs have no spin. The electron leaves the slab. Our own classical correction turns the thin slab, with a hole in every cell, into a thick solid with one hole. It treats the hole as a charge in a layered dielectric (after Komsa and Pasquarello, Phys. Rev. Lett. 110, 095505, 2013), whose permittivity is the slab's own answer to a field in r²SCAN. With a hole the bands' fillings are held, with few or no empty bands, so VASP's warnings of too few bands and of their order are expected. The energy is minimised until a step gains under 3 meV, or for at most 16 steps (twice, if those still gain over 30), in PBEsol from the ground state's orbitals, and then in each other functional from the last one's. That aims at the state which grows out of the ground state, though where the hole pulls an empty level down, electrons can drift into it. Charges are Bader's, from critic2, and count the hole's own. They're only a rough guide to a shift, since a hole makes its atom's basin swell, and the border between two atoms of one element moves easily. So a species' gain of Bader electrons overstates what the hole draws from the slab, most of all where its atom is bonded to the surface. A bond here is a distance within about 0.4 Å of the sum of two covalent radii.", "scale": "The calculation gives only differences, so each functional is made to match one measured line of each element, which no shift depends on: Si 2p3/2 at 107.1 eV in SiH4 gas (our estimate from the 107.3 eV that Ozaki et al., 2016 give for Si 2p, which we take for the doublet's centre); O 1s at 539.9 eV in H2O gas (as given by Ozaki et al., 2016); C 1s at 290.84 eV in CH4 gas (as given by Wang and Chong, 2025); Al 2p3/2 at 72.7 eV from the Fermi level in aluminium (as given by Preobrajenski et al., 2021), with HSE06 made to match r²SCAN on AlCl3 gas instead. ", "known_errors": "Our lab check was on OH, water and small molecules on oxides, half of them on TiO₂. r²SCAN missed 14 measured shifts between two lines of one element in one sample by 0.30 eV on average, or 11% of their mean size (HSE06 by 0.31 eV and PBEsol by 0.29 eV), and by 1.1 at most, and had the right sign in 14 of the 14 of 0.2 eV or more. It missed 4 distances between lines of unlike elements by 0.34 eV on average, or 0.16% (HSE06 by 0.26 eV and PBEsol by 0.53 eV), and by 0.5 at most. That met our own marks. It had no case like this one, with such a species on this sort of substrate, so these values' errors may be larger. The scale of Al is set in a metallic crystal, and carries over to other materials less well. On such scales r²SCAN's binding energies of gases were off from measurements by -0.1 to +0.1 eV for Sn, -1.2 to -0.3 eV for Ti, -1.1 to -0.3 eV for Cr, +0.3 to +0.4 eV for Fe and +0.2 to +0.9 eV for Co (at most 0.3%), and no other element was tested. A distance between such a line and another element's has that error too, and shifts between like compounds should be surer. On the molecules by which we chose the PAW files, r²SCAN's shifts differed on average from those of all-electron PySCF, whose whole core relaxes, by 0.18 eV for Si (7%; 6 molecules; 0.11 eV in the final-state part alone), 0.03 eV for O (2%; 8 molecules; 0.05 eV in the final-state part alone), 0.05 eV for C (1%; 10 molecules; 0.03 eV in the final-state part alone) and 0.15 eV for Al (6%; 6 molecules; 0.09 eV in the final-state part alone). In tests on a few insulators and semiconductors, a line moved by 0.03 eV on average and 0.16 at most with the holes twice as far apart, at the same coverage (21 holes, in PBEsol); by 0.03 eV on average and 0.10 at most with a thicker slab (9 holes, in PBEsol); by 0.01 eV on average and 0.08 at most with a finer k-mesh (15 holes, in PBEsol); by 0.03 eV on average and 0.13 at most with a cutoff of 600 eV and exact projectors (9 holes, in r²SCAN). Between our thin slabs of one compound, the distance of the substrate's own lines from each other varies by up to about 0.4 eV (0.7 in SrTiO₃). No shift of a surface species from a free molecule was checked against measurements, and such a one also has the error of the face's vacuum level. The lines are for this coverage, and include the field of the species in the other cells. In three PBEsol tests outside metals, a quarter of the coverage moved a line by 0.14 to 0.37 eV, or 14 to 27% of the species' change to the vacuum level. A line also depends on its structure: bonds 0.02 Å shorter moved one molecule's Hf 4f by 0.22 eV.", "substrate": {"about": "Its own lines are of a hole on one atom near the clean slab's middle, which is only 4 Å under its outermost atoms, moved by their initial-state shifts to the mean of that element's atoms there.", "binding_energy_eV": {"Al 2p3/2": {"r²SCAN": 77.52, "HSE06": 77.42, "PBEsol": 77.28}, "O 1s": {"r²SCAN": 534.24, "HSE06": 534.16, "PBEsol": 534.34}}, "standard_deviation_of_those_atoms'_levels_in_r²SCAN_eV": {"Al": 0.13, "O": 0.04}, "electronic_permittivity_in_the_slab's_middle_in_r²SCAN": 3.2, "change_of_the_vacuum_level_from_the_clean_face's_in_r²SCAN_eV": -0.39}, "lines": [{"line": "Si 2p3/2", "atom": "Si1", "which_is": "Si in SiPh(OMe)3 (which has no bond to the surface), bonded to 3 O and C", "atoms_like_it_with_itself": 1, "bond_lengths_ang": {"O": [1.64, 1.64, 1.64], "C": [1.84]}, "height_over_the_clean_face's_outermost_heavy_atom_ang": 3.4, "binding_energy_eV": {"r²SCAN": 106.96, "HSE06": 107.02, "PBEsol": 106.82}, "shifts": [{"from": "free SiPh(OMe)3's Si bonded to 3 O and C", "eV": {"r²SCAN": -0.16, "HSE06": -0.15, "PBEsol": -0.2}, "initial-state_part_in_r²SCAN_eV": 0.56, "final-state_part_in_r²SCAN_eV": -0.72}], "in_r²SCAN": {"bader_charge_without_and_with_the_hole_e": [3.1, 2.97], "species'_gain_of_bader_electrons_with_the_hole": 0.07, "correction_for_the_hole's_images_already_included_eV": 2.69}}, {"line": "O 1s", "atom": "O2", "which_is": "O in SiPh(OMe)3 (which has no bond to the surface), bonded to C and Si", "atoms_like_it_with_itself": 3, "bond_lengths_ang": {"C": [1.43], "Si": [1.64]}, "hydrogen_bonds": ["accepted from O, 2.10 Å from the H"], "height_over_the_clean_face's_outermost_heavy_atom_ang": 2.8, "binding_energy_eV": {"r²SCAN": 537.46, "HSE06": 537.44, "PBEsol": 537.51}, "shifts": [{"from": "the substrate's own line", "eV": {"r²SCAN": 3.22, "HSE06": 3.28, "PBEsol": 3.17}, "initial-state_part_in_r²SCAN_eV": 2.56, "final-state_part_in_r²SCAN_eV": 0.66}, {"from": "free SiPh(OMe)3's O bonded to C and Si", "eV": {"r²SCAN": -0.33, "HSE06": -0.33, "PBEsol": -0.38}, "initial-state_part_in_r²SCAN_eV": 0.55, "final-state_part_in_r²SCAN_eV": -0.88}], "in_r²SCAN": {"bader_charge_without_and_with_the_hole_e": [-1.39, -0.79], "species'_gain_of_bader_electrons_with_the_hole": 0.07, "range_of_the_like_atoms'_initial-state_shifts_from_this_one_eV": [-0.11, 0.07], "correction_for_the_hole's_images_already_included_eV": 2.65}}, {"line": "C 1s", "atom": "C3", "which_is": "C in SiPh(OMe)3 (which has no bond to the surface), bonded to 3 H and O", "atoms_like_it_with_itself": 3, "bond_lengths_ang": {"H": [1.09, 1.09, 1.09], "O": [1.43]}, "height_over_the_clean_face's_outermost_heavy_atom_ang": 3.0, "binding_energy_eV": {"r²SCAN": 291.53, "HSE06": 291.56, "PBEsol": 291.42}, "shifts": [{"from": "free SiPh(OMe)3's C bonded to 3 H and O", "eV": {"r²SCAN": -0.61, "HSE06": -0.59, "PBEsol": -0.66}, "initial-state_part_in_r²SCAN_eV": 0.27, "final-state_part_in_r²SCAN_eV": -0.88}], "in_r²SCAN": {"bader_charge_without_and_with_the_hole_e": [0.45, -0.59], "species'_gain_of_bader_electrons_with_the_hole": 0.06, "range_of_the_like_atoms'_initial-state_shifts_from_this_one_eV": [-0.04, 0.19], "correction_for_the_hole's_images_already_included_eV": 2.65}}, {"line": "C 1s", "atom": "C4", "which_is": "C in SiPh(OMe)3 (which has no bond to the surface), bonded to 2 C and Si", "atoms_like_it_with_itself": 1, "bond_lengths_ang": {"C": [1.4, 1.4], "Si": [1.84]}, "height_over_the_clean_face's_outermost_heavy_atom_ang": 3.2, "binding_energy_eV": {"r²SCAN": 289.3, "HSE06": 289.39, "PBEsol": 289.43}, "shifts": [{"from": "free SiPh(OMe)3's C bonded to 2 C and Si", "eV": {"r²SCAN": -0.31, "HSE06": -0.3, "PBEsol": -0.35}, "initial-state_part_in_r²SCAN_eV": 0.42, "final-state_part_in_r²SCAN_eV": -0.73}], "in_r²SCAN": {"bader_charge_without_and_with_the_hole_e": [-0.66, -1.49], "species'_gain_of_bader_electrons_with_the_hole": 0.07, "correction_for_the_hole's_images_already_included_eV": 2.66}}, {"line": "C 1s", "atom": "C5", "which_is": "C in SiPh(OMe)3 (which has no bond to the surface), bonded to H and 2 C", "atoms_like_it_with_itself": 5, "bond_lengths_ang": {"H": [1.09], "C": [1.39, 1.4]}, "height_over_the_clean_face's_outermost_heavy_atom_ang": 3.2, "binding_energy_eV": {"r²SCAN": 289.72, "HSE06": 289.79, "PBEsol": 289.76}, "shifts": [{"from": "free SiPh(OMe)3's C bonded to H and 2 C (the mean of 5 such atoms, at 290.14 eV in r²SCAN, which lie from 290.06 to 290.19)", "eV": {"r²SCAN": -0.42, "HSE06": -0.4, "PBEsol": -0.46}, "initial-state_part_in_r²SCAN_eV": 0.39, "final-state_part_in_r²SCAN_eV": -0.81}], "in_r²SCAN": {"bader_charge_without_and_with_the_hole_e": [-0.04, -1.22], "species'_gain_of_bader_electrons_with_the_hole": 0.08, "range_of_the_like_atoms'_initial-state_shifts_from_this_one_eV": [-0.07, 0.02], "correction_for_the_hole's_images_already_included_eV": 2.65}}], "agreement_of_the_functionals": {"shifts_whose_sign_they_agree_on": 6, "shifts_whose_sign_they_disagree_on": 0, "their_mean_span": "0.06 eV, or 7% of the shifts' mean size"}, "clean_face's_top_atoms'_binding_energies_in_r²SCAN_eV": ["O bonded to H and 2 Al, 0.0 Å deep: 535.89", "O bonded to 4 Al, 2.2 Å deep: 534.48"], "structure": {"about": "In Å, with z along the outward normal. The atoms with lines are numbered, and the rest of the species and the slab's nearest atoms follow.", "cell_ang": [[12.576, 0.0, 0.0], [-6.288, 10.891, 0.0], [0.0, 0.0, 24.0]], "atoms": ["Si1 0.00 0.00 0.00", "O2 0.92 1.23 -0.56", "C3 0.57 2.61 -0.35", "C4 1.00 -1.54 -0.17", "C5 0.37 -2.79 -0.20", "C 2.40 -1.50 -0.20", "C 3.15 -2.67 -0.26", "C 2.51 -3.90 -0.30", "C 1.12 -3.96 -0.26", "H 2.90 -0.53 -0.19", "H 4.23 -2.62 -0.32", "H 3.09 -4.81 -0.37", "H 0.62 -4.93 -0.30", "H -0.71 -2.85 -0.20", "C 0.57 0.51 2.56", "O -0.41 0.31 1.56", "H 1.17 -0.39 2.70", "H 1.24 1.34 2.30", "H 0.07 0.74 3.49", "H 1.50 3.17 -0.21", "H -0.04 2.73 0.55", "H 0.05 3.00 -1.22", "C -2.61 0.59 -0.40", "O -1.44 -0.16 -0.77", "H -2.92 0.32 0.61", "H -2.41 1.66 -0.44", "H -3.39 0.35 -1.13", "H -1.06 0.71 -2.56", "H 1.55 1.59 -2.53", "H -2.01 -1.19 -2.53", "O -0.59 3.68 -3.38", "O -4.18 0.57 -3.38", "H 2.42 -2.79 -2.54", "H -3.42 1.18 -3.38", "H -2.78 10.06 -2.56", "H 0.17 4.27 -3.37", "H -6.31 6.99 -2.57", "H 2.63 3.81 -2.57", "H -1.75 5.38 -2.60", "O -1.34 1.02 -3.42", "O 1.35 1.68 -3.47", "H -3.02 3.59 -2.54", "H -7.47 5.07 -2.54", "O -2.24 -1.43 -3.43", "O -1.50 8.34 -3.38", "H -5.38 2.28 -2.58", "Al -0.19 2.14 -4.28", "O -2.21 5.69 -3.38", "H -4.34 5.85 -3.36", "O -5.09 5.23 -3.37", "O -3.13 10.36 -3.41"]}, "run_times": ["the ground state of a slab in VASP, in PBEsol and then r²SCAN and then HSE06, with its answer to a field (181 atoms): 1,814 s on 16 vCPUs (Intel Xeon).", "a core hole of a slab in VASP, in PBEsol and then r²SCAN and then HSE06, 5 runs (181 atoms): 1,189 to 1,497 s each on 16 vCPUs (AMD EPYC, Intel Xeon)."]}